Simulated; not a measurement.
{"formula": "C16H13BrN2O2", "space_group": "P-1", "property": "refractive index and optical absorption", "method": {"name": "r²SCAN+rVV10 by independent particles, moved to HSE06's gap, without excitons, local fields, phonons or spin–orbit coupling", "program": "dft", "known_error": "In our tests on three crystals of molecules or rare-gas atoms the refractive index was 6 to 9% too high, partly because their relaxed cells are denser than the measured ones."}, "notes": ["Local fields, which are strong in a molecule or a molecular ion, would lower the index most along its bonds, and can halve the birefringence, though they hardly changed a carbonate's.", "The onsets rest on HSE06's gap, which is too narrow in such crystals, and leave out excitons, which lower a real edge and so take back much of that error, or reverse it. In our two tests, that gap lay 0.3 and 0.4 eV above the measured edge of absorption.", "Coordinates of k are in the reciprocal axes of the conventional cell.", "The remaining notes are on the crystal's structure and ground state.", "In a crystal of molecules, the gap in r²SCAN+rVV10 was typically 35 to 45% narrower than by G₀W₀ in our tests."], "structure": {"cell": {"a": 8.406, "b": 9.614, "c": 9.896, "alpha": 68.33, "beta": 67.8, "gamma": 89.41}, "sites": [["C", "2i", 0.0138, 0.2909, 0.1051], ["C", "2i", 0.0502, 0.7504, 0.9876], ["C", "2i", 0.0525, 0.7896, 0.7312], ["C", "2i", 0.1253, 0.8889, 0.1865], ["C", "2i", 0.1792, 0.8753, 0.9178], ["C", "2i", 0.1853, 0.9103, 0.6632], ["C", "2i", 0.189, 0.7611, 0.2864], ["C", "2i", 0.2492, 0.9549, 0.7534], ["C", "2i", 0.2494, 0.9267, 0.0144], ["C", "2i", 0.3293, 0.4558, 0.186], ["C", "2i", 0.3195, 0.5314, 0.6629], ["C", "2i", 0.3252, 0.3871, 0.663], ["C", "2i", 0.4018, 0.8444, 0.029], ["C", "2i", 0.4287, 0.5842, 0.7151], ["C", "2i", 0.457, 0.5069, 0.2363], ["C", "2i", 0.4659, 0.6503, 0.24], ["H", "2i", -0.0033, 0.6854, 0.1147], ["H", "2i", 0.0035, 0.7598, 0.6573], ["H", "2i", -0.0107, 0.8588, 0.2132], ["H", "2i", 0.1166, 0.3865, 0.0487], ["H", "2i", 0.134, 0.9842, 0.2197], ["H", "2i", 0.1967, 0.4444, 0.2725], ["H", "2i", 0.234, 0.6014, 0.6188], ["H", "2i", 0.2442, 0.3436, 0.6196], ["H", "2i", 0.2998, 0.0474, 0.9491], ["H", "2i", 0.3502, 0.3469, 0.177], ["H", "2i", 0.3498, 0.052, 0.6988], ["H", "2i", 0.3388, 0.5378, 0.0708], ["H", "2i", 0.4281, 0.6971, 0.7154], ["O", "2i", 0.1161, 0.68, 0.4256], ["O", "2i", 0.4602, 0.1469, 0.0771], ["N", "2i", 0.3556, 0.751, 0.1873], ["N", "2i", 0.4296, 0.2955, 0.7132], ["Br", "2i", 0.2816, 0.0196, 0.4396]], "relaxed_in": "r²SCAN+rVV10", "starting_structure": "a measured one from the Crystallography Open Database"}, "values": {"refractive_index_at_long_wavelengths": 1.77, "electronic_permittivity": 3.12, "refractive_index_at_589_nm": 1.81, "refractive_index_at_589_nm_by_polarisation": {"at 40° from b": 1.7, "at 47° from a": 1.82, "at 19° from c": 1.89}, "birefringence_at_long_wavelengths": 0.164, "birefringence_at_589_nm": 0.183, "abbe_number": 27, "onset_of_direct_absorption_at_1_per_μm_eV": 4.88, "onset_above_band_gap_eV": 0.04, "onset_of_direct_absorption_at_10_per_μm_eV": 5.11, "direct_absorption_at_589_nm_per_μm": 0, "efficiency_of_an_ideal_solar_cell_0.5_μm_thick_by_direct_absorption_percent": 0.0}, "ground_state": {"method": "r²SCAN+rVV10", "program": "dft", "energy_above_hull_meV_per_atom": 231, "magnetic_order": "none"}, "notes_on_the_results": {"notes": ["Every transition is moved up by 0.88 eV, which makes the least direct gap 4.88 eV, as in HSE06. The band gap in HSE06 is 4.84 eV, and without phonons nothing is absorbed between the two.", "The transition across r²SCAN+rVV10's least direct gap, at a point near k = (0.33, 0.42, 0.08), is weak: its Kane energy 2|p|²/m is 0.03 eV, as a mean over polarisations. The first transition at that point whose mean Kane energy is 1 eV or more lies 0.54 eV higher.", "Some polarisation reaches 1 per μm at 4.88 eV, and at 4.97 eV all of them do, a spread of 0.09 eV. The first polarisation lies at 24° from c and the last at 43° from b, 80° apart.", "Up to 12 eV, the mean ε₂, smoothed by 0.1 eV, has peaks of 4.8 at 5.7 eV, 1.9 at 9.3 eV and 2.7 at 11.0 eV.", "The remaining notes are on the crystal's structure and ground state.", "Its volume ends 6% smaller than in the measured structure from which it began. The calculation leaves out thermal and zero-point expansion."]}, "run_times": {"this_property": ["HSE06 single point with band energies (68 atoms, 8 k-points, bands at 8 k-points): 46 s on 32 vCPUs (Intel Xeon).", "r²SCAN+rVV10 single point with independent-particle optics (68 atoms, 36 k-points, 271 bands, k·p interpolation between the k-points): 80 s on 16 vCPUs (Intel Xeon).", "r²SCAN+rVV10 single point with independent-particle optics (68 atoms, 36 k-points, 1 k-point for the optics, 103 empty bands): 81 s on 16 vCPUs (Intel Xeon).", "Together these used 67 vCPU-minutes."]}}